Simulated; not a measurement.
{"formula": "BaMgPF", "space_group": "P4/nmm", "property": "effective masses", "method": {"name": "r²SCAN without spin–orbit coupling or phonons, as the bare bands' conductivity masses, averaged over each edge's carriers at 300 K", "program": "The DFT code and BoltzTraP2 26.3.1", "known_error": "In our tests against HSE06 with spin–orbit coupling, r²SCAN's mean masses were 8% off for the electrons of 12 semiconductors and 13% off for the holes of nine, which were mostly too light."}, "notes": ["A carrier's mass is the harmonic mean over directions.", "The distance to the next band is the least at one k-point, among the states within 0.1 eV of the edge.", "Spin–orbit coupling splits a degenerate valence top, and can make the holes' density-of-states mass lighter.", "Values are capped at 50 mₑ. A heavier mass is only rough, and the interpolation's noise can make it far too light.", "The remaining notes are on the crystal's structure and ground state.", "The gap in r²SCAN is typically 20 to 30% too narrow, by our tests."], "values": {"electron_mass_mₑ": 0.55, "electron_masses_by_direction_mₑ": {"in the ab plane": 0.48, "along c": 0.8}, "electron_density_of_states_mass_mₑ": 0.55, "effective_density_of_conduction_states_at_300_K_per_cm3": 1e+19, "conduction_bottom_at": "Γ", "distance_to_the_next_conduction_band_eV": 0.5, "hole_mass_mₑ": 0.94, "hole_masses_by_direction_mₑ": {"in the ab plane": 0.63, "along c": "over 50"}, "hole_density_of_states_mass_mₑ": 4.7, "effective_density_of_valence_states_at_300_K_per_cm3": 2.5e+20, "valence_top_at": "Γ", "distance_to_the_next_valence_band_eV": 0.0}, "structure": {"origin_choice": 2, "cell": {"a": 4.319, "c": 9.518}, "sites": [["Ba", "2c", 0.25, 0.25, 0.3404], ["Mg", "2a", 0.75, 0.25, 0], ["P", "2c", 0.25, 0.25, 0.8478], ["F", "2b", 0.75, 0.25, 0.5]], "relaxed_in": "r²SCAN", "starting_structure": "a calculated one, made by putting other elements into a structure from the Materials Project or the Crystallography Open Database and relaxing it with the learned potential PET-OMat"}, "ground_state": {"method": "r²SCAN", "program": "dft", "energy_above_hull_meV_per_atom": 0, "magnetic_order": "none"}, "notes_on_the_results": {"notes": ["Holes, whose edge lies at Γ: 0.63 mₑ in the ab plane and 100 along c, with a harmonic mean of 0.94. Their density-of-states mass, with all bands and valleys, is 4.69 mₑ. Two bands meet at the edge."]}, "run_times": {"this_property": ["r²SCAN single point with band energies, 3 runs (8 atoms, 64 k-points): from 8 s (bands at 1 k-point) to 12 s (bands at 135 k-points) on 4 vCPUs (AMD EPYC), summing to 31 s.", "r²SCAN single point with band energies, 4 runs (8 atoms, 64 k-points): from 6 s (bands at 252 k-points) to 7 s (bands at 320 k-points) on 16 vCPUs (AMD EPYC), summing to 27 s.", "BoltzTraP2, band interpolation and Boltzmann transport (8 atoms, 4 bands, 654 irreducible k-points): 21 s on 4 vCPUs (Intel Xeon).", "Together these used 11 vCPU-minutes."]}}